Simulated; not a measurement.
{"film": "WSi2", "face": "tetragonal WSi₂(112)", "precursor": "WF6", "co_reactants": ["SiHCl3", "H2"], "about": "A calculated cycle of thermal atomic layer deposition (ALD), in growth on one face of the film itself, so it says nothing of nucleation on another material. Its values are calculated, and use a measurement only where they say so. The precursor and the process may never have been tried, and volatility wasn't calculated. * marks an adsorbed species, (g) a gas and (s) a solid. Formulas show which atoms are joined, and no multiple bonds.", "caveat": "In rev-vdW-DF2's tests of this slab with Cl, CO and an adatom, a finer k-mesh than the energies' moved an energy of adsorption by up to 0.005 eV (0.3%), a wider cell (where the site was the same) by 0.04 eV (2.4%), and more held layers by 0.09 eV (5.5%), where the percentages are of those energies' mean size. Its outer atoms shift off their symmetric places, in patterns that lie within 0.02 eV a cell of one another. The film is taken to be this form of the crystal, though it may grow in another, or be amorphous.", "series": ["Thermal ALD on tetragonal WSi₂(112) with SiHCl3 and then H2, in which the metal's precursor changes", "Thermal ALD on tetragonal WSi₂(112) from WF6, in which the co-reactant changes", "Thermal ALD from WF6 and SiHCl3 and then H2, in which the film or its face changes"], "conditions": "WF6 at 10 Pa for 2 s, then SiHCl3 at 100 Pa for 10 s, then H2 at 100 Pa for 10 s, each followed by 5 s in vacuum.", "method": {"slab": "The slab was cut from the crystal at rev-vdW-DF2's lattice (a = 3.226, c = 7.858 Å), and is 8.4 Å thick, with its lowest 57% of atoms held and Si outermost. In rev-vdW-DF2 it had the lowest surface energy of 19 endings of 9 low-index faces that aren't polar, each in its smallest cell, at chemical potentials midway between those of the film's equilibria with its two neighbouring solids.", "dft": "Plane-wave PAW DFT in our DFT code. Each adsorbed fragment and each step was calculated alone on a slab about 11 to 14 Å wide. Learned potentials proposed poses and paths, and rev-vdW-DF2 gave the structures and the adsorbates' harmonic vibrations. r²SCAN+rVV10, optB88-vdW and RPBE are single points on those. optB88-vdW is close kin to rev-vdW-DF2, so their agreement shows little. RPBE has no dispersion, and can leave a molecule unbound on those structures, which acts as a false barrier to its landing, so its kinetics means little for bulky precursors.", "network": "The steps were listed by rule: the loss of each ligand, the scissions of small fragments, chosen transfers of H and of ligands, and the ways to volatile products. A step outside that list may be faster. A metal complex or silane that any of our cycles doses is taken only in the pose in which it lands, even where a step makes it on the face. Some have a form that is lower by 0.2 to about 2 eV, so such a step can be far too slow.", "rates": "Harmonic transition-state theory, on the adsorbates' own modes less a saddle's lowest, with those under 50 cm⁻¹ raised to that, and ideal gases with their full entropy. There's no tunnelling, and equivalent paths count once. Diffusion and a molecule's landing in its adsorbed state are assumed to have no barrier. An atom joins or leaves a solid, with no barrier, as a bare adatom. On a flat face a lone one usually lies well above the solid, so the last ligand may leave more easily at a real step or island. A metal atom can also do so with one of the face's O, as at a kink, and in a further run with one halogen. Either can give etching, which may or may not be real. Where DFT's layers of a compound film's own elements, or of Al or Zn, gather into islands, atoms also pass straight between those and the solids, which can speed etching as well as growth, though a step's values are a lone adatom's. Other atoms first have to leave theirs.", "simulation": "Our own mean-field rate equations, with 15 sites a nm² and nothing fitted to measurements, ran from the clean face for up to 100 cycles. Residues can go on building up for thousands, so even a growth that isn't marked as still changing may later fall, or stop. By-products never return, one with a metal, Si or B but no C or H leaves no faster than its vapour pressure in that functional allows (where it isn't also a reactant, and the calculated solids and 100 Pa of O2 can make it up; RPBE's is often many powers of ten above the others', and can give false etching), and the face keeps its structure. In a cycle, residues stay on top and block the face, and a solid that their chemical potentials favour is only noted. The precursor was also run by itself, on the steps that all its cycles on this face share, and once more with its metal's carbides, nitrides, oxides and phosphides free to grow and one atomic layer of the film within reach. Any carbon of its own can also become graphite, with no barrier, in a third such run, and in no other. In those three its own O, and its N except on a nitride, are crowded as its other fragments are. No other solid has a surface of its own, so the model can miss the growth of an oxide that ends a real window. The cycles ended sooner only where they repeated exactly, or were very slow to integrate. Any others are marked as still changing if their deposit varied by over 5% plus 0.005 atoms a nm² in the last 30, unless they swing. A swing's mean can depend on the time steps. The metal and each calculated compound of the film's two elements can grow, with no barrier to nucleation or to mixing, though a bare metal atom reaches a compound only through its pure solid, and one atomic layer of the earlier film can react in each cycle, or in the whole of a reactant's run by itself. Many windows rest on that depth. Si or B that nothing takes up stays adsorbed, so its dose limits itself by assumption. Bare foreign adatoms that are under 1e-20 a site name no solid, unless the face also holds islands of them, or bare carbon chains.", "crowding": "A fragment's binding weakens as in DFT's layers of it, or of one with the same two or more atoms other than H, and steeply beyond the densest, which a small cell can make too sharp for a large ligand. Any other, and NH3, is raised by the layer's spreading pressure times its van der Waals footprint, and if it's volatile by at most its binding. Any attraction in DFT's layers is left out, unless single atoms gather into islands. A gas with a calculated vapour pressure counts as volatile above 1e-4 Pa, a sharp switch that can itself start or stop the growth. Only this cycle's own layers lend their curves, so another cycle on this face may crowd the same fragment differently. A molecule that may lie on top of the layer takes almost no room, so one that evaporates slowly can pile up past a layer. A metal complex's saddle is raised as its reactants are, and any other by the mean of its two sides. There are no hydrogen bonds between unlike species, so NH3 and H2O are hindered too much. In 5678 of our rev-vdW-DF2 calculations of a fragment or a saddle in a layer of another, made after this rule was chosen, the mean rise was 0.52 eV, and 0.80 eV by this rule, whose mean error was 0.50 eV (77% of the rises' mean size). 40% of those layers were of O, CO, Cl or F, and 75% on pure metals. A full layer can jam, since a step's products need their whole size in it, which can give a false lack of growth. Growth can be very sensitive to those sizes: making one residue 7% smaller cut one cycle's a hundredfold, and giving fragments that differ only in H their own sizes, in place of one, moved some onsets by over 200 K, in several functionals alike. The model also assumes that H crowds only H, that bare metal atoms crowd only each other, that a co-reactant's own O, N, halogen, Si, B, Al or Zn species crowd only each other (but for O beside a halide or oxide precursor), and that all the rest crowd each other. In DFT's layers those groups do crowd each other. The assumption stands in for a real layer's defects and for reactions on top of it, so the groups' amounts can add up to more than a real face holds. One further run has a single group."}, "checks_against_measurements": ["This model missed our pass mark against published processes (70% of each outcome right, and temperatures within 50 K, better than guessing their median and 75% in order). So did an earlier version, whose cases guided its changes. It ran at its own doses, on flat faces, and is fitted to no case, but wasn't built blind to any. Growth counted, self-limited or not, at any temperature that the paper tried, unless one foreign solid stayed favoured. The figures are rev-vdW-DF2's. Its new cases are too few for a pass. Of 6 processes that grew the metal, it grew it in 3, but all of those are just old cases with one more dose. In 6 that grew an oxide or a nitride, it grew no metal, but nothing else either. For 7 precursors, its temperatures of decomposition were a mean 219 K from the published ones (42% of the absolute temperature; +162 K with its sign), or 120 K (23%; +40 K) if their carbon can become graphite, against 85 K for guessing their median. Many of the published ones are only upper bounds, and one is disputed. On the old cases, which are no test of the changes, it grew the metal in 19 of the 24 that did (RPBE in 4, and rev-vdW-DF2 in 2 if every adsorbate crowds every other), and wrongly in 3 of the 11 that didn't. It was off by 78 K (16%; +58 K) in 18 lowest reported temperatures of growth, against 47 K for guessing, and by 267 K (50%; +255 K) in 8 of decomposition, or 126 K (24%; +37 K) with graphite, against 86 K. Temperatures outside 50 to 650 °C count as those ends, and without graphite 9 of the 15 precursors didn't decompose below 650 °C. Most of the processes that grew the metal burn the ligands of Ru, Rh or Ir, and none confirms the model's growth from a chloride, or of a silicide or an aluminide.", "Against the tabulated enthalpies of 26 whole reactions of 12 precursors (halides, carbonyls and RuO₄), for each molecule of precursor, the mean absolute error was 1.57 eV (47% of the mean size) in rev-vdW-DF2, 1.59 (47%) in r²SCAN+rVV10, 1.94 (57%) in optB88-vdW and 1.76 (52%) in RPBE. Every one was too far uphill in every method, so the methods' spread doesn't show this error. VASP repeated three of them in all but RPBE, and was a further 0.05 to 0.36 eV uphill (2% to 13% of the error). In rev-vdW-DF2, 93 differences between them of over 0.3 eV (5.1 on average) were 15% off, and 95% had the right sign. So rev-vdW-DF2 missed our pass mark (0.5 eV and 15%). For 3 that burn two precursors' ligands, the mean absolute error was 5.53 eV (8.9% of the mean size) in rev-vdW-DF2, 4.46 (7.1%) in r²SCAN+rVV10, 5.67 (9.1%) in optB88-vdW and 4.88 (7.8%) in RPBE. So rev-vdW-DF2 missed our pass mark (the same).", "Against 15 barriers of small molecules on Ru, Rh, Ir and NiAl, derived from measurements (three are those of functionals that match molecular beams, one of them RPBE), the mean absolute error was 0.41 eV (46% of the mean size) in rev-vdW-DF2, 0.50 (55%) in r²SCAN+rVV10, 0.35 (39%) in optB88-vdW and 0.16 (18%) in RPBE. On average rev-vdW-DF2 put the 7 from the gas 0.56 eV (77%) too low, the 5 splittings on the surface 0.29 eV (31%) too low and the 3 recombinations 0.28 eV (22%) too high. In rev-vdW-DF2, 29 differences between them of over 0.2 eV (0.87 on average) were 58% off, and 86% had the right sign. So rev-vdW-DF2 missed our pass mark (0.2 eV and 25%, with differences under 50% off and 85% right in sign). RPBE met it. Trends between faces are barely tested. No measured case had a halogen, a precursor or a large ligand, or was on Mo or a silicide.", "Against 9 binding energies of H, O and small molecules on Ru, Rh and Ir, derived from measurements, the mean absolute error was 0.33 eV (29% of the mean size) in rev-vdW-DF2, 0.49 (43%) in r²SCAN+rVV10, 0.33 (29%) in optB88-vdW and 0.29 (25%) in RPBE. In rev-vdW-DF2, all of them were too strong. RPBE's error is mostly that of NH₃ and two alkanes, which it binds too weakly or not at all. In rev-vdW-DF2, 7 differences between them of over 0.2 eV (0.61 on average) were 25% off, and 100% had the right sign. So rev-vdW-DF2 missed our pass mark (0.2 eV and 25%, with differences under 50% off and 85% right in sign). Trends between faces are barely tested. No measured case had a halogen, a precursor or a large ligand, or was on Mo or a compound."], "this_network": {"fragments": 50, "steps": {"with a saddle": 63, "with no saddle on their lowest proposed path": 4, "with an estimated top": 2, "dropped, since a fragment of theirs falls apart by itself": 2}, "layers": 9}, "how_steps_are_given": "Each functional's list is the reaction energy and the barrier (electronic, in eV), and log10 of the rate constant per second at 200, 300 and 400 °C. All are for the bare face, and count from reactants that lie apart, so crowding changes them. A rate is the constant times each reactant's coverage, and a landing's is for one site at its dose's pressure. The bonds and the prefactor are rev-vdW-DF2's, and the prefactor goes with the electronic barrier at 300 °C. The lists of fastest steps rank only scissions, chosen transfers and desorption, and not additions or most other reverse steps, which may be faster.", "cycle": {"simulation": "rev-vdW-DF2's at 400 °C", "outcome": "self-limited growth, off the film's composition", "its last cycle's balance for each W atom, to two figures, without traces but with side reactions, which an endless supply of gas can make huge": "1.9 WF6(g) + SiHCl3(g) + 2.4 H2(g) → W(s) + 0.85 WF5(g) + 0.98 SiF4(g) + 3 HCl(g) + 2.8 HF(g)", "route": "One closed route along that cycle's net flows, for one unit of W. Others run beside it, so its net reaction needn't be the balance. On balance this route takes up no SiHCl3.", "net": {"reaction": "WF6(g) + 3 H2(g) → W(s) + 6 HF(g)", "electronic energy, and free energy at 200, 300 and 400 °C with each gas at 1 bar, in eV": {"rev-vdW-DF2": [2.76, 1.55, 1.22, 0.9], "r²SCAN+rVV10": [2.93, 1.72, 1.39, 1.07], "optB88-vdW": [3.24, 2.03, 1.7, 1.38], "RPBE": [2.48, 1.27, 0.95, 0.62]}, "agreement": "The functionals agree on the sign at 300 °C, where they differ by up to 0.75 eV, or 57% of its mean size.", "by_other_methods": {"about": "Enthalpy at 298 K, partly from measurement. The gases and the solid's free atoms are in each method, in Gaussians, with rev-vdW-DF2's vibrations. The atoms condense by their elements' measured enthalpies of sublimation (CRC Handbook, 2000), and a compound forms from its elements in rev-vdW-DF2. It has no spin–orbit coupling, whose lowering of a heavy atom would put deposition further downhill. No rate or simulation uses it. Against the tabulated enthalpies of 12 reductions of gaseous halides and oxides by H₂, the mean absolute error was 0.46 eV (20% of the mean size) in ωB97M-V, 0.55 (23%) in ωB97M(2) and 0.35 (15%) in CCSD(T). So ωB97M-V missed our pass mark (0.5 eV and 15%). On the 26 reactions by which the slabs' methods were checked, the mean absolute error was 0.72 eV (21% of the mean size) in ωB97M-V, 0.85 (25%) in ωB97M(2) and 0.32 (9.4%) in CCSD(T). On the 3 that burn ligands, the mean absolute error was 1.68 eV (2.7% of the mean size) in ωB97M-V, 1.68 (2.7%) in ωB97M(2) and 0.32 (2.1%) in CCSD(T) (on the 1 that gave a value). No scored case had Rh or Ir.", "enthalpy_at_25_°C_eV": {"CCSD(T)": 1.75, "ωB97M-V": 1.78, "ωB97M(2)": 2.2}}}, "doses": [{"dose": "WF6", "sum": "WF6(g) → W(s) + 6 F*", "steps": [{"step": "WF6(g) → WF6*", "rev-vdW-DF2": [-0.97, 0.0, 3.7, 3.6, 3.6], "r²SCAN+rVV10": [-1.44, 0.0, 3.7, 3.6, 3.6], "optB88-vdW": [-1.13, 0.0, 3.7, 3.6, 3.6], "RPBE": [-0.26, 0.0, 3.7, 3.4, 3.3]}, {"step": "WF6* → WF5* + F*", "rev-vdW-DF2": [-1.27, 0.08, 10.7, 10.9, 11.0], "r²SCAN+rVV10": [-1.25, 0.08, 10.7, 10.9, 11.0], "optB88-vdW": [-1.22, 0.11, 10.4, 10.6, 10.8], "RPBE": [-1.07, 0.29, 8.6, 9.1, 9.5], "bonds_at_the_saddle": "W–F 2.27 Å", "log10_prefactor": 11.6}, {"step": "WF5* → WF4* + F*", "note": "In DFT further bonds parted beyond its top.", "rev-vdW-DF2": [-0.78, 0.06, 12.2, 12.3, 12.4], "r²SCAN+rVV10": [-0.75, 0.11, 11.7, 11.9, 12.0], "optB88-vdW": [-0.77, 0.06, 12.2, 12.3, 12.4], "RPBE": [-0.89, 0.11, 11.7, 11.9, 12.0], "bonds_at_the_saddle": "W–F 2.63 Å", "log10_prefactor": 12.8}, {"step": "WF4* → WF3* + F*", "note": "Its lowest proposed path had no saddle. Any further barrier is the height of a pose on that path over the lowest one.", "rev-vdW-DF2": [-1.21, 0.0, 13.0, 13.1, 13.1], "r²SCAN+rVV10": [-1.41, 0.0, 13.0, 13.1, 13.1], "optB88-vdW": [-1.09, 0.0, 13.0, 13.1, 13.1], "RPBE": [-1.09, 0.0, 13.0, 13.1, 13.1], "log10_prefactor": 13.1}, {"step": "WF3* → WF2* + F*", "note": "In DFT further bonds parted beyond its top.", "rev-vdW-DF2": [-1.34, 0.03, 12.5, 12.5, 12.6], "r²SCAN+rVV10": [-1.37, 0.07, 12.1, 12.2, 12.3], "optB88-vdW": [-1.34, 0.02, 12.6, 12.6, 12.7], "RPBE": [-1.55, 0.0, 12.8, 12.8, 12.8], "bonds_at_the_saddle": "W–F 2.59 Å", "log10_prefactor": 12.8}, {"step": "WF2* → WF* + F*", "rev-vdW-DF2": [-1.3, 0.04, 11.9, 12.0, 12.0], "r²SCAN+rVV10": [-1.45, 0.03, 11.9, 12.0, 12.0], "optB88-vdW": [-1.3, 0.04, 11.8, 11.9, 12.0], "RPBE": [-1.38, 0.05, 11.8, 11.9, 11.9], "bonds_at_the_saddle": "W–F 2.00 Å", "log10_prefactor": 12.3}, {"step": "WF* → W* + F*", "rev-vdW-DF2": [0.49, 1.04, 1.4, 3.3, 4.7], "r²SCAN+rVV10": [0.5, 1.09, 0.9, 2.9, 4.3], "optB88-vdW": [0.48, 1.05, 1.3, 3.3, 4.6], "RPBE": [0.56, 1.16, 0.1, 2.3, 3.8], "bonds_at_the_saddle": "W–F 2.10 Å", "log10_prefactor": 12.5}, {"step": "W* → W(s)", "reaction_energy_eV": {"rev-vdW-DF2": -1.45, "r²SCAN+rVV10": -1.53, "optB88-vdW": -1.44, "RPBE": -1.31}}]}, {"dose": "H2", "sum": "3 H2(g) + 6 F* → 6 HF(g)", "steps": [{"step": "H2(g) → H2*", "times": "3", "rev-vdW-DF2": [-0.06, 0.0, 5.8, 5.7, 5.7], "r²SCAN+rVV10": [-0.06, 0.0, 5.8, 5.7, 5.7], "optB88-vdW": [-0.08, 0.0, 5.8, 5.7, 5.7], "RPBE": [0.02, 0.02, 5.8, 5.7, 5.7]}, {"step": "H2* → 2 H*", "times": "3", "rev-vdW-DF2": [-1.08, 0.65, 3.4, 4.4, 5.1], "r²SCAN+rVV10": [-1.31, 0.6, 3.8, 4.8, 5.4], "optB88-vdW": [-1.08, 0.72, 2.7, 3.8, 4.6], "RPBE": [-1.06, 0.73, 2.5, 3.7, 4.5], "bonds_at_the_saddle": "H–H 0.95 Å", "log10_prefactor": 10.1}, {"step": "F* + H* → HF*", "times": "6", "rev-vdW-DF2": [2.08, 2.42, -11.9, -7.5, -4.4], "r²SCAN+rVV10": [2.32, 2.61, -13.9, -9.2, -5.9], "optB88-vdW": [2.15, 2.53, -13.1, -8.5, -5.2], "RPBE": [2.02, 2.51, -12.9, -8.4, -5.1], "bonds_at_the_saddle": "F–H 1.14 Å", "log10_prefactor": 13.7}, {"step": "HF* → HF(g)", "times": "6", "rev-vdW-DF2": [0.26, 0.26, 11.5, 11.8, 12.1], "r²SCAN+rVV10": [0.3, 0.3, 11.0, 11.4, 11.7], "optB88-vdW": [0.27, 0.27, 11.3, 11.7, 11.9], "RPBE": [0.08, 0.08, 13.0, 13.1, 13.1], "log10_prefactor": 14.1}]}]}, "competing_reactions": {"fastest_steps_of_each_reactant_and_ligand": {"WF6*": [{"step": "WF6* → WF5* + F*", "values": "as above"}, {"step": "WF6* → WF6(g)", "rev-vdW-DF2": [0.97, 0.97, 5.4, 7.1, 8.2], "r²SCAN+rVV10": [1.44, 1.44, 0.4, 3.0, 4.7], "optB88-vdW": [1.13, 1.13, 3.7, 5.7, 7.0], "RPBE": [0.26, 0.26, 13.0, 13.1, 13.1], "log10_prefactor": 15.6}, {"step": "WF6* + Si* → WF5* + SiF*", "note": "Its top is the highest of several saddles.", "rev-vdW-DF2": [-0.63, 1.01, 1.6, 3.5, 4.8], "r²SCAN+rVV10": [-0.65, 1.36, -2.0, 0.5, 2.3], "optB88-vdW": [-0.57, 1.02, 1.5, 3.4, 4.8], "RPBE": [-0.4, 0.99, 1.9, 3.7, 5.0], "bonds_at_the_saddle": "W–F 1.91 Å, F–Si 3.31 Å", "log10_prefactor": 12.4}], "SiHCl3*": [{"step": "SiHCl3* → SiHCl3(g)", "rev-vdW-DF2": [0.4, 0.4, 12.3, 12.8, 13.1], "r²SCAN+rVV10": [0.41, 0.41, 12.1, 12.7, 13.1], "optB88-vdW": [0.5, 0.5, 11.2, 11.9, 12.4], "RPBE": [-0.22, 0.0, 13.0, 13.1, 13.1], "log10_prefactor": 16.3}, {"step": "SiHCl3* → SiCl3* + H*", "rev-vdW-DF2": [-1.3, 0.46, 7.7, 8.4, 8.9], "r²SCAN+rVV10": [-1.46, 0.52, 7.0, 7.8, 8.5], "optB88-vdW": [-1.28, 0.51, 7.1, 7.9, 8.5], "RPBE": [-1.26, 0.64, 5.7, 6.8, 7.6], "bonds_at_the_saddle": "Si–H 1.60 Å", "log10_prefactor": 12.4}, {"step": "SiHCl3* → SiHCl2* + Cl*", "rev-vdW-DF2": [-1.37, 0.53, 6.5, 7.4, 8.1], "r²SCAN+rVV10": [-1.5, 0.63, 5.4, 6.6, 7.4], "optB88-vdW": [-1.35, 0.56, 6.1, 7.1, 7.9], "RPBE": [-1.32, 0.67, 5.0, 6.2, 7.1], "bonds_at_the_saddle": "Si–Cl 2.20 Å", "log10_prefactor": 12.1}], "H2*": [{"step": "H2* → H2(g)", "rev-vdW-DF2": [0.06, 0.06, 11.3, 11.2, 11.2], "r²SCAN+rVV10": [0.06, 0.06, 11.4, 11.3, 11.2], "optB88-vdW": [0.08, 0.08, 11.1, 11.1, 11.1], "RPBE": [-0.02, 0.0, 12.2, 12.0, 11.8], "log10_prefactor": 11.8}, {"step": "H2* → 2 H*", "values": "as above"}, {"step": "H2* + F* → HF* + H*", "rev-vdW-DF2": [1.0, 1.69, -8.5, -5.4, -3.3], "r²SCAN+rVV10": [1.0, 1.73, -8.9, -5.8, -3.6], "optB88-vdW": [1.06, 1.78, -9.3, -6.2, -3.9], "RPBE": [0.96, 1.82, -9.8, -6.5, -4.2], "bonds_at_the_saddle": "H–H 0.98 Å, H–F 1.24 Å", "log10_prefactor": 9.5}]}, "the_precursor_alone": {"about": "One dose and purge of the precursor on the clean face at 400 °C, in rev-vdW-DF2's simulation.", "gases_given_off_less_taken_up_per_nm2": {"WF6(g)": -7.7, "SiF4(g)": 5.5, "SiF2(g)": 4.5, "WF5(g)": 0.24}, "left_on_each_nm2": {"F*": 14}, "one_of_its_routes": "WF6(g) → W(s) + 6 F*", "steps": [{"step": "WF6(g) → WF6*", "values": "as above"}, {"step": "WF6* → WF5* + F*", "values": "as above"}, {"step": "WF5* → WF4* + F*", "values": "as above"}, {"step": "WF4* → WF3* + F*", "values": "as above"}, {"step": "WF3* → WF2* + F*", "values": "as above"}, {"step": "WF2* → WF* + F*", "values": "as above"}, {"step": "WF* → W* + F*", "values": "as above"}, {"step": "W* → W(s)", "values": "as above"}]}, "by_thermodynamics": {"about": "Each reactant's most favourable overall reaction by itself or with the film, whatever its rate, among the calculated solids and this network's gases, by rev-vdW-DF2's free energy at 300 °C.", "WF6": {"reaction": "3/4 WSi2(s) + WF6(g) → 7/4 W(s) + 3/2 SiF4(g)", "electronic energy, and free energy at 200, 300 and 400 °C with each gas at 1 bar, in eV": {"rev-vdW-DF2": [-3.95, -4.28, -4.35, -4.42], "r²SCAN+rVV10": [-4.36, -4.69, -4.76, -4.83], "optB88-vdW": [-4.1, -4.43, -4.5, -4.57], "RPBE": [-3.77, -4.1, -4.17, -4.24]}, "agreement": "The functionals agree on the sign at 300 °C, where they differ by up to 0.59 eV, or 13% of its mean size."}, "SiHCl3": {"reaction": "SiHCl3(g) → 1/4 Si(s) + 3/4 SiCl4(g) + 1/2 H2(g)", "electronic energy, and free energy at 200, 300 and 400 °C with each gas at 1 bar, in eV": {"rev-vdW-DF2": [-0.01, -0.08, -0.09, -0.1], "r²SCAN+rVV10": [0.0, -0.07, -0.08, -0.09], "optB88-vdW": [0.0, -0.06, -0.07, -0.09], "RPBE": [0.08, 0.01, 0.0, -0.01]}, "agreement": "The functionals disagree on the sign at 300 °C, where they differ by up to 0.09 eV."}, "H2": "none"}, "decomposition_in_the_gas": {"method": "Single points in Gaussian bases in our DFT code, on PBE0-D3(BJ) structures, for the single steps that a search with the learned potential OrbMol-v2 found likeliest. Saddles have transition-state theory's rates, and bonds that break without one a ceiling, from rejoining at every collision. The rates are for 10 Pa of the vapour in 100 Pa of N2, and are forward ones alone, so less is lost where the products rejoin. Surfaces, chains and routes of several steps aren't counted, and can be far faster. Against 5 measured rates of silanes' and aluminium alkyls' eliminations at high pressure, the rates were off by a mean factor of 18.1 in ωB97M-V, 19.8 in PBE0-D3(BJ) and 86.0 in r²SCAN-D4. As free-energy barriers, in ωB97M-V, 8 differences between them of over 0.2 eV (0.68 on average) were 29% off, and 100% had the right sign. So ωB97M-V missed our pass mark (tenfold, with differences under 50% off and 85% right in sign). No transition metal's rate was checked, nor the slowing at low pressure. These rates aren't in the simulation.", "WF6": {"fastest_at_400_°C": "WF6 → WF5 + F", "log10 of a ceiling on the calculated channels' forward rate per second at 200, 300 and 400 °C": {"ωB97M-V": [-33.5, -24.4, -18.0], "PBE0-D3(BJ)": [-33.9, -24.7, -18.2], "r²SCAN-D4": [-38.8, -28.7, -21.6], "ωB97M(2)": [-34.9, -25.5, -18.9], "CCSD(T)": [-35.2, -25.7, -19.1]}}, "SiHCl3": {"fastest_at_400_°C": "SiHCl3 → SiCl2 + HCl", "log10 of the calculated channels' forward rate per second at 200, 300 and 400 °C": {"ωB97M-V": [-18.0, -12.5, -8.6], "PBE0-D3(BJ)": [-16.2, -11.0, -7.4], "r²SCAN-D4": [-15.6, -10.5, -7.0], "ωB97M(2)": [-18.8, -13.1, -9.2], "CCSD(T)": [-18.4, -12.8, -8.9]}}, "H2": {"fastest_at_400_°C": "H2 → 2 H", "log10 of a ceiling on the calculated channels' forward rate per second at 200, 300 and 400 °C": {"ωB97M-V": [-39.8, -31.6, -25.8], "PBE0-D3(BJ)": [-38.0, -30.1, -24.5], "r²SCAN-D4": [-39.4, -31.3, -25.6], "ωB97M(2)": [-39.8, -31.6, -25.8], "CCSD(T)": [-40.2, -31.9, -26.1]}}}}, "simulated_growth": {"about": "Simulated every 25 °C. Growth is the metal's atoms a nm² in the last cycle, and counts from 0.15. It's unlimited, as in chemical vapour deposition, if it's over 30 or if a dose of the precursor by itself still deposits over a quarter as much after 200 to 1,900 s of it, on the shared steps, which lack any traps or routes that this cycle's add. That deposit may then still be changing, by tenfold or more. What one reactant deposits otherwise is named at about that share, and etching is a net loss of the metal. Such rates assume an endless supply of gas. Self-limited growth needn't be saturated, since the cycle may clear the residues that stop a reactant by itself. A window is where growth is self-limited, the metal's share of the deposit is within 9 at.% of the film's, the precursor doesn't go on depositing with its residues, and no foreign solid is named. One is named only if it's favoured at the end of every dose (in unlimited growth, of the precursor's), among the elements and the incomplete set of compounds, nearly all binary, that were calculated. The face also has to hold over one atom a nm² of each of its foreign elements, even if only in whole ligands, so a solid may be favoured within a window too. Of several, the one that gains most for each of its atoms is named, though another may be more stable. All four functionals put every checked deposition from a halide, a carbonyl or RuO4 too far uphill, by about half of its enthalpy's mean size, so a lack of growth, or etching, may be false even where they agree.", "doubt": "Near or below the simulated amounts of F*, DFT's layers rebuild the face or react, so their saturation is unsure, and a real face may go on reacting.", "rev-vdW-DF2": {"outcomes": {"50 to 375 °C": "no growth of WSi2", "400 to 525 °C": "self-limited growth, off the film's composition", "550 °C": "no growth of WSi2", "575 to 650 °C": "etching"}, "°C": [100, 150, 200, 250, 300, 350, 400], "W in a cycle": [0, 0.0096, 0.0069, 0, 0.0063, 0.036, 0.2], "Si in a cycle": [0, -0.015, 0, 0, 0, 0, 0], "W from the precursor alone": [0.0092, 0.019, 0.029, 0.0075, 0, 0, -0.0064], "earlier_cycles_that_did_grow_where_the_last_doesn't,_if_ten_or_more": {"200 °C": 25, "225 °C": 10, "250 °C": 12}, "at_375_°C_where_the_cycles_give_no_growth": {"left_on_each_nm2": {"F*": 16, "Cl*": 4.6, "H*": 0.45}, "most_limiting_step": "Cl* + H* → HCl*, in the dose and purge of H2. Its barrier on the bare face is 2.05 eV. Made ten times faster both ways, it raises the growth a few cycles later from 0.088 to 0.39, the most of 24 tried that pile up no residue. Over the last 20 of 200 more cycles the mean growth is 0.39 with that haste, and 0.088 without."}}, "r²SCAN+rVV10": {"outcomes": {"50 to 450 °C": "no growth of WSi2", "475 to 650 °C": "self-limited growth, off the film's composition"}, "°C": [100, 150, 200, 250, 300, 350, 400], "W in a cycle": [0, 0, 0.015, 0, 0, 0, 0], "Si in a cycle": [0, 0, -0.024, 0, 0, 0, 0], "W from the precursor alone": [0.013, 0, 0.0054, 0.021, 0, 0, 0], "still_changing_in_the_last_cycle": "75 and 225 °C", "earlier_cycles_that_did_grow_where_the_last_doesn't,_if_ten_or_more": {"250 °C": 26}, "at_400_°C_where_the_cycles_give_no_growth": {"left_on_each_nm2": {"F*": 17, "Cl*": 4.8, "H*": 1.1}, "most_limiting_step": "Cl* + H* → HCl*, in the dose and purge of H2. Its barrier on the bare face is 2.28 eV. Made ten times faster both ways, it raises the growth a few cycles later from 0.00052 to 0.1, the most of 33 tried that pile up no residue. Over the last 20 of 200 more cycles the mean growth is 0.1 with that haste, and 0.00052 without."}}, "optB88-vdW": {"outcomes": {"50 to 425 °C": "no growth of WSi2", "450 to 550 °C": "self-limited growth, off the film's composition", "575 to 650 °C": "etching"}, "°C": [100, 150, 200, 250, 300, 350, 400], "W in a cycle": [0, 0.026, 0.0085, 0, 0, 0.01, 0.056], "Si in a cycle": [0, -0.043, 0, 0, 0, 0, 0], "W from the precursor alone": [0.013, 0, 0, 0.0078, 0, 0, 0], "still_changing_in_the_last_cycle": "150 and 225 °C", "earlier_cycles_that_did_grow_where_the_last_doesn't,_if_ten_or_more": {"175 °C": 15, "200 °C": 21}, "at_400_°C_where_the_cycles_give_no_growth": {"left_on_each_nm2": {"F*": 17, "Cl*": 4.7, "H*": 0.48}, "most_limiting_step": "Cl* + H* → HCl*, in the dose and purge of H2. Its barrier on the bare face is 2.12 eV. Made ten times faster both ways, it raises the growth a few cycles later from 0.056 to 0.33, the most of 25 tried that pile up no residue. Over the last 20 of 200 more cycles the mean growth is 0.33 with that haste, and 0.056 without."}}, "RPBE": {"outcomes": {"50 to 650 °C": "no growth of WSi2"}, "°C": [100, 150, 200, 250, 300, 350, 400], "W in a cycle": [0, 0, 0, 0.017, 0.041, 0, 0], "Si in a cycle": [0, 0, -0.013, -0.054, -0.12, 0, 0], "W from the precursor alone": [0, 0, 0, 0.011, 0, 0, 0], "still_changing_in_the_last_cycle": "300 °C", "earlier_cycles_that_did_grow_where_the_last_doesn't,_if_ten_or_more": {"350 °C": 33, "375 °C": 26, "400 °C": 19}, "at_400_°C_where_the_cycles_give_no_growth": {"left_on_each_nm2": {"F*": 4.9, "H*": 0.42, "Cl*": 0.12}, "most_limiting_step": "WF5* → WF4* + F*, in the dose and purge of WF6. Its barrier on the bare face is 0.11 eV. Made ten times faster both ways, it raises the growth a few cycles later from 0.001 to 0.0032, the most of 23 tried that pile up no residue. Over the last 20 of 200 more cycles the mean growth is 0.0032 with that haste, and 0.001 without."}}, "rev-vdW-DF2, if every adsorbate crowds every other": {"50 to 475 °C": "no growth of WSi2", "500 to 650 °C": "etching"}, "rev-vdW-DF2, if a metal atom can join or leave the film with one halogen, as at a kink": {"50 to 375 °C": "no growth of WSi2", "400 to 525 °C": "self-limited growth, off the film's composition", "550 °C": "no growth of WSi2", "575 to 650 °C": "etching"}}, "one_simulated_cycle": {"about": "Cycle 13 of rev-vdW-DF2's simulation at 400 °C, on each nm². Only the largest amounts are given.", "doses": [{"dose": "WF6", "gases_given_off_less_taken_up": {"WF6(g)": -0.4, "WF5(g)": 0.17, "H2(g)": 0.042, "HF(g)": 0.018, "HCl(g)": 0.014}, "left_after_its_purge": {"F*": 16, "Cl*": 4.3, "H*": 0.075}, "change_in_solids": {"W(s)": 0.23}}, {"dose": "SiHCl3", "gases_given_off_less_taken_up": {"SiHCl3(g)": -0.2, "SiF4(g)": 0.19, "HCl(g)": 0.088, "H2(g)": 0.065, "HF(g)": 0.028, "WF6(g)": 0.019, "SiClF3(g)": 0.0059}, "left_after_its_purge": {"F*": 16, "Cl*": 4.8}, "change_in_solids": {}}, {"dose": "H2", "gases_given_off_less_taken_up": {"H2(g)": -0.58, "HF(g)": 0.51, "HCl(g)": 0.5, "WF6(g)": 0.016}, "left_after_its_purge": {"F*": 15, "Cl*": 4.3, "H*": 0.19}, "change_in_solids": {}}]}, "simulated_window_up_to_400_°C": {"rev-vdW-DF2": "none", "r²SCAN+rVV10": "none", "optB88-vdW": "none", "RPBE": "none", "agreement": "No functional has one.", "rev-vdW-DF2, if every adsorbate crowds every other": "none", "rev-vdW-DF2, if a metal atom can join or leave the film with one halogen, as at a kink": "none", "self-limited growth, without the window's other conditions": {"rev-vdW-DF2": "400 °C", "r²SCAN+rVV10": "none", "optB88-vdW": "none", "RPBE": "none"}}}